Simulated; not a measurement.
{"formula": "MnSn2F6", "space_group": "C2/c", "property": "magnetic ground state among collinear orders", "method": {"name": "r²SCAN+U (U = 1.7 eV on Mn)", "program": "dft", "known_error": "On oxides and halides with a U in our tests, it told rightly whether a magnet has a net moment or is an antiferromagnet in 158 of 184, missed measured ordered moments by 0.3 μB on average, and gave an order to 10 of 11 that really have none. Its competing phases and elements may have used one too. Put on one zero, their energies agreed within 0.13 meV per atom in nine of ten, but about one magnetic run in fifty ended in another state."}, "notes": ["The moments are spins alone, and a site's is that within a sphere whose radius is about 0.4 of its atom's shortest bond.", "A label such as F1 counts that element's sites, in the structure's order.", "The values with spin–orbit coupling rest on a further run, with no atom moved and the spins started along c. All the others leave it out.", "In our tests on five chlorides and bromides, the gap in r²SCAN with a U was up to 1.5 eV too narrow. We have tested no fluoride, whose gap may be several eV too narrow."], "caution": "Some of these results are doubtful; see the notes after them.", "values": {"magnetic_order": "ferromagnetic", "kind_of_order_is_decided_in_this_method": false, "net_moment_μB_per_formula_unit": 5.0, "magnetisation_T": 0.36, "site_moments_μB": {"Mn": 4.19, "F1": 0.05, "F2": 0.03}, "with_spin_orbit": {"sizes_of_spin_moments_μB": {"Mn": 4.19}, "net_spin_moment_μB_per_formula_unit": 5.0}, "without_it_on_the_same_k_points": {"sizes_of_spin_moments_μB": {"Mn": 4.19}, "net_spin_moment_μB_per_formula_unit": 5.0}, "list_of_orders": [{"order": "spins opposed in none of the Mn–Mn pairs at 3.37 Å and all at 6.39 Å", "energy_meV_per_magnetic_atom": -0.1}, {"order": "spins opposed in none of the Mn–Mn pairs at 3.37 Å and half at 6.39 Å", "energy_meV_per_magnetic_atom": -0.1}, {"order": "parallel spins", "energy_meV_per_magnetic_atom": 0}, {"order": "spins opposed in half of the Mn–Mn pairs at 3.37 Å and all at 6.39 Å", "energy_meV_per_magnetic_atom": 0.2}, {"order": "spins opposed in all of the Mn–Mn pairs at 3.37 Å and all at 6.39 Å", "energy_meV_per_magnetic_atom": 0.8}]}, "structure": {"cell": {"a": 10.509, "b": 11.759, "c": 5.676, "beta": 112.1}, "sites": [["Mn", "4e", 0, 0.0775, 0.25], ["Sn", "8f", 0.1916, 0.3747, 0.2275], ["F", "8f", 0.1363, 0.0017, 0.1015], ["F", "8f", 0.1315, 0.2038, 0.4492], ["F", "8f", 0.1266, 0.4468, 0.488]], "relaxed_in": "r²SCAN+U (U = 1.7 eV on Mn)", "starting_structure": "a calculated one from the Alexandria database"}, "ground_state": {"method": "r²SCAN+U", "program": "dft", "energy_above_hull_meV_per_atom": 44}, "notes_on_the_results": {"notes": ["By their coarse meshes of k-points, the list's energies can be several meV off.", "The lowest orders that were compared lie within 1 meV per magnetic atom of each other, so in this method the crystal would order only below about 10 K, if at all, unless other pairs of spins couple more strongly.", "The magnetic order is undecided, since the lowest states are too close to rank with confidence. One of them has opposed spins and no net moment, and the values are for another.", "No state is clearly lower than this one, of those found from 14 collinear starts. The list's distances and energies, per Mn, are from rougher runs with fewer k-points, on the structure relaxed from parallel spins. With the full k-points, and relaxed only where that promised a gain, the best other state lies 0.1 meV per Mn lower. That is so slight that parallel spins are shown by convention. The gap depends on the order: in r²SCAN+U and on the same k-points, another state, with opposed spins and no net moment, has a gap that is 0.13 eV wider. The list leaves out further states, from +0.3 up."]}}